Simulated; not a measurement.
{"formula": "Cu(H2PO2)2", "space_group": "Pbca", "property": "effective masses", "method": {"name": "r²SCAN+rVV10 without spin–orbit coupling or phonons, as the bare bands' conductivity masses, averaged over each edge's carriers at 300 K", "program": "The DFT code and BoltzTraP2 26.3.1"}, "notes": ["The layers lie in the ab plane.", "A carrier's mass is the harmonic mean over directions.", "The distance to the next band is the least at one k-point, among the states within 0.1 eV of the edge.", "The moments are held in their order, which a real crystal may have lost at 300 K. Another order, even of nearly the same energy, can halve or double a heavy mass.", "Values are capped at 50 mₑ. A heavier mass is only rough, and the interpolation's noise can make it far too light.", "Coordinates of k are in the reciprocal axes of the conventional cell.", "The remaining notes are on the crystal's structure and ground state.", "r²SCAN binds monovalent Cu in oxides too weakly against divalent Cu and the metal, by about 0.1 eV for each Cu atom in our test against measurement. So it makes Cu₂O unstable against CuO and Cu, though the real one is stable.", "Without a U, the gap in r²SCAN+rVV10 of a compound with moments on an open d shell can be several times too narrow.", "r²SCAN+rVV10 can choose the wrong magnetic order, or give one to a crystal that really has none."], "caution": "Some of these results are doubtful; see the notes after them.", "structure": {"cell": {"a": 5.242, "b": 6.187, "c": 13.933}, "sites": [["Cu", "4a", 0, 0, 0], ["H", "8c", 0.0135, 0.2224, 0.2828], ["H", "8c", 0.0858, 0.0898, 0.6481], ["P", "8c", 0.0433, 0.1052, 0.3685], ["O", "8c", 0.0988, 0.7149, 0.0493], ["O", "8c", 0.1725, 0.5631, 0.3799]], "relaxed_in": "r²SCAN+rVV10", "starting_structure": "a measured one from the Crystallography Open Database"}, "values": {"electron_mass_mₑ": 18, "electron_masses_by_direction_mₑ": {"along b": 9.2, "along a": 19, "along c": "over 50"}, "electron_mass_within_layers_mₑ": 12, "electron_density_of_states_mass_mₑ": 17, "effective_density_of_conduction_states_at_300_K_per_cm3": 1.8e+21, "conduction_bottom_at": "near k = (0.31, 0, 0.5)", "distance_to_the_next_conduction_band_of_its_spin_eV": 0.0, "hole_mass_mₑ": 8.2, "hole_masses_by_direction_mₑ": {"along a": 4.6, "along b": 6.9, "along c": "over 50"}, "hole_mass_within_layers_mₑ": 5.5, "hole_density_of_states_mass_mₑ": 12, "effective_density_of_valence_states_at_300_K_per_cm3": 1.1e+21, "valence_top_at": "near k = (0.31, 0, 0.5)", "distance_to_the_next_valence_band_of_its_spin_eV": 0.0}, "ground_state": {"method": "r²SCAN+rVV10", "program": "dft", "energy_above_hull_meV_per_atom": 176, "magnetic_order": "antiferromagnetic", "kind_of_order_is_decided_in_this_method": false}, "notes_on_the_results": {"notes": ["Electrons, whose edge lies at a point near k = (0.31, 0, 0.5): 9.19 mₑ along b, 18.8 along a and over 2100 along c, with a harmonic mean of 18.4. Within the layers the mass runs from 9.19 mₑ along b to 18.8 along a, with a harmonic mean of 12.3. Their density-of-states mass, with all bands and valleys, is 17.1 mₑ. At the edge's own wavevector, the next band of its spin lies 0.12 eV higher. Among the states within 0.1 eV of the edge, that vertical distance falls to zero.", "Holes, whose edge lies at a point near k = (0.31, 0, 0.5): 4.59 mₑ along a, 6.87 along b and 270 along c, with a harmonic mean of 8.17. Within the layers the mass runs from 4.59 mₑ along a to 6.87 along b, with a harmonic mean of 5.50. Their density-of-states mass, with all bands and valleys, is 12.3 mₑ. At the edge's own wavevector, the next band of its spin lies 0.18 eV lower. Among the states within 0.1 eV of the edge, that vertical distance falls to zero.", "HSE06 puts the conduction bottom at zone-boundary point k = (0, 0, 0.5), so the electrons' masses may differ from these.", "HSE06 puts the valence top at zone-boundary point k = (0.5, 0.5, 0.5), so the holes' masses may differ from these.", "The gap of these bands, 1.89 eV, is well under HSE06's, 4.27, but HSE06 can overstate the gaps of such compounds, so either may be the nearer.", "The remaining notes are on the crystal's structure and ground state.", "Its volume ends 5% smaller than in the measured structure from which it began. The calculation leaves out thermal and zero-point expansion.", "The magnetic order is undecided, since the lowest states are too close to rank with confidence.", "The gap depends on the order: in r²SCAN+rVV10 and on the same k-points, another state, with a net moment of 1.0 μB per formula unit, has a gap that is 0.11 eV narrower."], "on_the_method": {"known_error": "We have no test on magnets or on bands as narrow as its electrons' and holes', whose masses depend strongly on the functional, and whose real carriers often hop as small polarons."}}, "run_times": {"this_property": ["r²SCAN+rVV10 single point with band energies, 7 runs (44 atoms, 80 k-points, spin-polarised): from 18 s (bands at 2 k-points) to 96 s (bands at 320 k-points) on 16 vCPUs, summing to 7.2 min.", "BoltzTraP2, band interpolation and Boltzmann transport (44 atoms, 12 bands, 571 irreducible k-points): 18 s on 4 vCPUs (AMD EPYC).", "Together these used 1.9 vCPU-hours."]}}